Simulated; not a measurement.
{"formula": "Ba2RhPd3Sn4", "space_group": "P-4m2", "property": "electric field gradients and quadrupole couplings", "method": {"name": "r²SCAN", "program": "our DFT code", "known_error": "In our tests on 74 crystals, 83 quadrupole couplings of various elements lay typically 10% from the measured ones, and within 25% four times in five, though small ones can be far off."}, "notes": ["The gradients are for atoms at rest. Vzz is the tensor's principal value of largest size. A coupling is the size of eQVzz/h, for the isotope's tabulated quadrupole moment Q (Stone, IAEA, INDC(NDS)-0833, 2021). A site's number counts its element's sites in the structure's order.", "Spin–orbit coupling is left out, which can move the gradients at and beside Sn. In our tests it moved some heavy elements' by next to nothing, and Bi's in Bi₂Se₃ by over half."], "caution": "Some of these results are doubtful; see the notes after them.", "values": {"sites": {"Ba": {"Vzz_1e21_V_per_m2": -0.28, "asymmetry": 0.45, "Vzz_axis": "at right angles to c", "isotope": "137Ba", "quadrupole_coupling_size_MHz": 1.58, "highest_NQR_line_MHz": 0.817}, "Rh": {"Vzz_1e21_V_per_m2": 2.04, "asymmetry": 0.0}, "Pd1": {"Vzz_1e21_V_per_m2": 6.16, "asymmetry": 0.0, "isotope": "105Pd", "quadrupole_coupling_size_MHz": 98.2, "highest_NQR_line_MHz": 29.5}, "Pd2": {"Vzz_1e21_V_per_m2": -2.25, "asymmetry": 0.11, "isotope": "105Pd", "quadrupole_coupling_size_MHz": 35.8, "highest_NQR_line_MHz": 10.7}, "Sn1": {"Vzz_1e21_V_per_m2": -14.7, "asymmetry": 0.0}, "Sn2": {"Vzz_1e21_V_per_m2": -15.1, "asymmetry": 0.0}, "Sn3": {"Vzz_1e21_V_per_m2": 3.89, "asymmetry": 0.19}}}, "structure": {"cell": {"a": 4.719, "c": 10.89}, "sites": [["Ba", "2g", 0, 0.5, 0.2454], ["Rh", "1a", 0, 0, 0], ["Pd", "1b", 0.5, 0.5, 0], ["Pd", "2g", 0, 0.5, 0.6298], ["Sn", "1c", 0.5, 0.5, 0.5], ["Sn", "1d", 0, 0, 0.5], ["Sn", "2g", 0, 0.5, 0.8852]], "relaxed_in": "r²SCAN", "starting_structure": "a calculated one from the Alexandria database"}, "ground_state": {"method": "r²SCAN", "program": "our DFT code", "energy_above_hull_meV_per_atom": 13, "magnetic_order": "none"}, "notes_on_the_results": {"notes": ["At Ba, a coarser mesh of k-points changes the gradient by 19%.", "The gradient at Pd1 and Pd2 is what is left of large parts that cancel. In our repeats of gradients over 0.3 × 10²¹ V/m² that passed our other checks, our DFT code's and VASP's sizes differed by over a quarter at 3 of 36 sites of Pd and 12 of 55 of Pt.", "At Rh, Pd1, Pd2, Sn1, Sn2 and Sn3, a coarser mesh of k-points may change the gradient by up to a quarter, or by 0.04 × 10²¹ V/m² where it is small."]}, "run_times": {"this_property": ["Our DFT code, r²SCAN single point with electric field gradients, 2 runs (10 atoms): 18 s (768 k-points) and 30 s (1,620 k-points) on 16 vCPUs (AMD EPYC)."]}}